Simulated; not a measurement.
{"formula": "SrCl2·2H2O", "space_group": "C2/c", "property": "refractive index and optical absorption", "method": {"name": "r²SCAN+rVV10 by independent particles, moved to HSE06's gap, without excitons, local fields, phonons or spin–orbit coupling", "program": "dft", "known_error": "In our tests on 54 crystals with direct gaps over 1.2 eV, it missed the refractive index measured below the gap by 3% on average, while Abbe numbers were about a quarter too high, and absorption near the edge was often only half the measured."}, "notes": ["Local fields would lower the index and the absorption most for light polarised perpendicular to its layers. In our tests on four layered semiconductors, that index less the one within the layers was 0.2 to 0.6 too high, so a large birefringence may be half the real one, and a small one many times too small or of the wrong sign.", "The onsets share the error of HSE06's gap. In our tests on 19 crystals other than halides to which it gave over 6 eV, HSE06 missed the measured gap, mostly an edge of absorption, by 0.65 eV on average, and was usually too narrow.", "The remaining notes are on the crystal's structure and ground state.", "The gap in r²SCAN+rVV10 is typically 20 to 30% too narrow, by our tests."], "structure": {"cell": {"a": 11.596, "b": 6.359, "c": 6.633, "beta": 106.23}, "sites": [["Sr", "4e", 0, 0.2391, 0.25], ["O", "8f", 0.1094, 0.0837, 0.9734], ["H", "8f", 0.1222, 0.1966, 0.8799], ["H", "8f", 0.1904, 0.0466, 0.057], ["Cl", "8f", 0.1477, 0.4068, 0.6564]], "relaxed_in": "r²SCAN+rVV10", "starting_structure": "a measured one, of the deuterated compound, from the Crystallography Open Database"}, "values": {"refractive_index_at_long_wavelengths": 1.66, "electronic_permittivity": 2.77, "refractive_index_at_589_nm": 1.68, "refractive_index_at_589_nm_by_polarisation": {"at 12° from a": 1.66, "along b": 1.67, "at 28° from c": 1.71}, "birefringence_at_long_wavelengths": 0.048, "birefringence_at_589_nm": 0.05, "abbe_number": 55, "onset_of_direct_absorption_at_1_per_μm_eV": 6.77, "onset_above_band_gap_eV": 0.07, "onset_of_direct_absorption_at_10_per_μm_eV": 7.66, "direct_absorption_at_589_nm_per_μm": 0, "efficiency_of_an_ideal_solar_cell_0.5_μm_thick_by_direct_absorption_percent": 0.0}, "measured": ["Measured: refractive index 1.594 (at 589 nm)."], "ground_state": {"method": "r²SCAN+rVV10", "program": "dft", "energy_above_hull_meV_per_atom": 0, "magnetic_order": "none"}, "notes_on_the_results": {"notes": ["Every transition is moved up by 0.80 eV, which makes the least direct gap 6.69 eV, as in HSE06. That is also its band gap.", "The transition across r²SCAN+rVV10's least direct gap, at Γ, is allowed: its Kane energy 2|p|²/m is 2.96 eV, as a mean over polarisations.", "Some polarisation reaches 1 per μm at 6.70 eV, and at 7.08 eV all of them do, a spread of 0.38 eV. The first polarisation lies at 11° from c and the last along b, 90° apart.", "Up to 14 eV, the mean ε₂, smoothed, has peaks of 4.5 at 9.1 eV and 4.3 at 9.8 eV."]}, "run_times": {"this_property": ["HSE06 single point with band energies (18 atoms, 3×3×3 k-mesh, bands at 5 k-points): 16 s on 16 vCPUs (AMD EPYC).", "r²SCAN+rVV10 single point with independent-particle optics, 2 runs (18 atoms, 72 k-points): 19 s (1 k-point for the optics, 47 empty bands) and 3.3 min (66 empty bands) on 4 vCPUs (AMD EPYC).", "Together these used 19 vCPU-minutes."]}}